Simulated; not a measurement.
{"material": "amorphous Si₇₇Ca₂₃ oxide", "nominal_atomic_percent": {"Ca": 8.3, "O": 63.9, "Si": 27.8}, "how_its_cells_were_made": "The learned potential PET-MAD-S 1.6 cooled 6 melts of about 101 atoms (starting temperature 3800 to 4300 K) at 83 to 94 K/ps, with its pressure corrected to DFT's, to 45% of their starting temperature, and then to 300 K in a few ps. VASP, in r²SCAN+rVV10 without spin, then relaxed each glass's atoms and volume at 0 K. Springs kept the hot anions from pairing. So fast a quench leaves more disorder than a real glass has, and the composition may really crystallise or unmix.", "cell": "Number 1 of 6. One cell's values scatter about the glass's.", "atoms_in_the_cell": {"Ca": 8, "O": 64, "Si": 28}, "structure": {"method": "A learned potential's quench, last relaxed in r²SCAN+rVV10 by our DFT code.", "cubic_cell_side_angstrom": 11.131, "positions_angstrom": {"Ca": [[4.04, 10.92, 6.28], [5.85, 7.99, 4.23], [9.28, 8.24, 2.16], [0.84, 3.04, 7.98], [1.02, 1.57, 4.4], [1.46, 7.46, 6.9], [4.4, 5.66, 1.29], [2.12, 8.07, 10.91]], "O": [[8.1, 9.57, 7.16], [8.5, 0.18, 10.16], [5.92, 0.15, 7.36], [6.81, 6.85, 10.31], [3.79, 6.58, 7.69], [0.66, 7.79, 9.18], [11.01, 0.05, 10.94], [9.18, 10.44, 1.41], [4.37, 10.19, 1.0], [0.23, 4.9, 6.67], [2.82, 6.08, 10.66], [9.29, 2.74, 8.2], [2.12, 9.79, 6.75], [6.53, 9.88, 2.51], [1.5, 1.81, 9.7], [1.99, 10.37, 2.08], [8.74, 1.8, 1.1], [2.22, 6.59, 5.08], [1.63, 1.32, 6.71], [4.86, 4.31, 6.75], [6.61, 9.29, 11.08], [10.97, 4.88, 1.51], [4.92, 8.57, 6.3], [5.01, 8.46, 9.07], [8.12, 0.8, 3.38], [4.63, 7.64, 0.46], [4.49, 6.36, 3.46], [7.36, 3.34, 6.55], [2.72, 8.04, 2.84], [6.69, 10.41, 5.05], [0.41, 4.06, 4.08], [0.82, 9.2, 4.15], [2.28, 10.47, 10.54], [9.57, 3.83, 10.6], [10.11, 6.38, 10.65], [9.65, 8.88, 10.51], [7.38, 2.57, 10.09], [4.23, 3.09, 2.45], [1.6, 3.02, 2.12], [5.6, 3.04, 4.64], [7.78, 6.95, 3.33], [3.32, 1.53, 4.5], [9.91, 2.92, 5.7], [8.34, 0.9, 6.44], [10.99, 10.93, 5.78], [2.18, 5.5, 2.62], [8.13, 7.33, 5.88], [5.49, 0.88, 3.3], [0.82, 4.45, 10.17], [0.41, 8.29, 1.6], [6.73, 5.37, 5.1], [0.44, 10.82, 8.47], [10.71, 1.06, 2.88], [6.37, 6.74, 7.71], [7.92, 4.89, 8.87], [10.45, 8.48, 6.24], [3.26, 3.73, 0.15], [5.3, 4.99, 9.25], [9.33, 9.45, 4.03], [2.88, 4.28, 8.64], [6.4, 0.69, 0.59], [3.15, 1.28, 0.93], [9.43, 5.34, 4.75], [9.26, 7.48, 8.33]], "Si": [[0.96, 4.44, 2.6], [8.52, 3.5, 9.43], [10.27, 7.65, 9.61], [5.7, 8.06, 10.52], [9.61, 10.43, 10.95], [7.22, 10.84, 6.61], [10.66, 4.92, 11.04], [6.13, 4.03, 5.76], [6.79, 11.11, 3.6], [2.91, 6.62, 3.68], [8.08, 6.21, 4.7], [8.69, 2.43, 6.68], [3.03, 2.76, 1.41], [1.06, 0.32, 9.85], [4.21, 5.03, 8.03], [2.44, 4.64, 10.2], [4.59, 2.14, 3.77], [5.03, 7.71, 7.61], [5.96, 10.32, 1.01], [10.59, 4.42, 5.39], [1.39, 8.95, 2.67], [10.58, 9.56, 4.96], [2.92, 10.86, 0.87], [8.96, 8.23, 6.92], [6.68, 5.87, 9.04], [9.32, 0.77, 2.27], [1.05, 10.97, 6.96], [7.74, 1.32, 11.06]]}}, "density": {"method": "The volume that VASP's r²SCAN+rVV10 gave after the learned potential's quench.", "known_error": "It was 4% from the measured density (root mean square) in 45 oxide glasses and dense films.", "g_per_cm3": 2.57}, "thermal_conductivity": {"method": "Calculated by the harmonic theory of Allen and Feldman, in r²SCAN+rVV10 without spin, by our plane-wave PAW DFT code. That relaxed the cell's atoms again at its volume, to 0.003 eV/Å, and found its force constants by perturbation theory, at 500 eV and Γ. They were interpolated to 4×4×4 wavevectors, with the long-ranged forces of the Born charges. A mode's diffusivity sums its couplings to the others by the heat flux, and we gave that sum's delta function a Gaussian's standard deviation of 1.4 meV, which is four spacings of the lower half of the modes. The modes have Bose–Einstein statistics, and the structure is frozen at every temperature. Anharmonicity, the long free paths of sound waves, any electrons' heat and a film's interfaces are left out.", "known_error": "It usually reads low, and it failed its check on films. For about 55 bulk oxide glasses at room temperature, it gave a median 0.8 of the measured value, and 0.65 to 1.1 for eight in ten. About a quarter of those were measured as diffusivities, which we multiplied by our own heat capacities. For 19 oxide and nitride films the median was 0.8 too, but that range was 0.5 to 1.6, and it predicted the changes between one laboratory's films no better than assuming none. In–Zn and In–Ga–Zn oxides read 0.45 to 0.75, and no oxide of Hf or Zr could be checked. Other temperatures are nearly unchecked, and the cold values can be much lower still, as Si₃N₄'s was at 100 K.", "at_300_k_w_per_m_k": 0.878, "along_x_y_and_z_at_300_k_w_per_m_k": [0.793, 0.899, 0.943], "by_temperature_w_per_m_k": {"100 K": 0.451, "150 K": 0.618, "200 K": 0.733, "250 K": 0.816, "300 K": 0.878, "400 K": 0.964, "500 K": 1.02, "600 K": 1.05}}, "dielectric_response": {"method": "Perturbation theory in r²SCAN+rVV10 by our DFT code, on a shifted 2×2×2 mesh, with the ions' part from the harmonic modes at Γ. One soft mode can dominate that part in a cell.", "known_error": "These weren't themselves checked against measurements. In 356 oxide cells both constants were a median 2% above those of a method in VASP, whose static constant erred by about 25% against measured oxides. That one was 1.6 to 1.8 times too high for five of nine films with much La or Zr, and only 0.4 to 0.6 of the four highest measured constants, those of Nb₂O₅, SrTa₂O₆, LaLuO₃ and a bismuth borate.", "electronic_dielectric_constant": 2.43, "static_dielectric_constant": 6.72, "mean_born_charges_e": {"Ca": 2.36, "O": -1.69, "Si": 3.18}}, "run_times": ["r²SCAN+rVV10 relaxation, perturbation theory with a field and Allen–Feldman sums in our DFT code (100 atoms): 466 s on 16 vCPUs (AMD EPYC)."]}